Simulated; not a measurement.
{"formula": "VCoGe", "space_group": "F-43m", "property": "relaxed structure and formation energy", "method": {"name": "r²SCAN", "program": "dft", "known_error": "On alloys and other crystals with few anions or none in our tests, it missed measured formation enthalpies by 0.05 eV per atom and volumes by 1.5% on average. Its competing phases and elements may have used one too. Put on one zero, their energies agreed within 0.13 meV per atom in nine of ten, but about one magnetic run in fifty ended in another state."}, "notes": ["A learned potential took the relaxation's first steps, and DFT finished it. No distortion of lower symmetry was looked for, except any that an order of spins or orbitals brings, so the crystal may be unstable against one.", "The hull is built from a list of measured and predicted phases of these elements, in the same method. Most of those were relaxed by a learned potential and then loosely by DFT, which in a few left the potential's cell as it was.", "In our tests the cohesive energies of 22 transition metals missed by 0.4 eV per atom on average, and a compound carries its elements' errors in proportion.", "The formation energy is relative to bcc V, ferromagnetic fcc Co (lower in r²SCAN than its usual form) and diamond Ge.", "r²SCAN puts the magnetic metals Cr, Fe and Co too low in energy beside many of their compounds, so one that has been made can seem unstable, most of all where that element is among its competing phases. In our tests, the formation energies of CoSb, Co₂P, Zr₂Co, HfCo₂, FeGe, FeSi and Cr₃Si lay about 0.1 to 0.2 eV per atom above measured ones, but those of Pt's alloys with Cr or Fe (CrPt₃, FePt, FePt₃ and Fe₃Pt) lay about as far below.", "In an intermetallic compound, boride, carbide or silicide of a transition metal, the gap in r²SCAN can be too wide as well as too narrow."], "values": {"formation_energy_eV_per_atom": -0.375, "energy_above_hull_meV_per_atom": 0, "cohesive_energy_eV_per_atom": 4.8, "band_gap_eV": 0.93, "gap_is_direct": false, "least_direct_gap_eV": 1.62, "density_g_per_cm3": 7.41, "volume_Å3_per_atom": 13.63, "magnetic_order": "none", "dimensions_of_bonding": 3, "is_polar": false, "nearest_neighbours_Å": {"Co–Ge": 2.37, "V–Co": 2.37}, "neighbours": {"V": "4 Co at 2.37 Å and 6 Ge at 2.73 Å", "Co": "4 V at 2.37 Å and 4 Ge at 2.37 Å", "Ge": "4 Co at 2.37 Å and 6 V at 2.73 Å"}, "shortest_distances_of_other_pairs_Å": {"V–V": 3.87, "Co–Co": 3.87, "Ge–Ge": 3.87}, "lowest_mixture_of_other_formulas": [{"formula": "Co2VGe", "space_group": "Fm-3m", "share_of_atoms": 0.5, "formation_energy_eV_per_atom": -0.244, "structure_is_from": "the Materials Project"}, {"formula": "V5Ge3", "space_group": "I4/mcm", "share_of_atoms": 0.333, "formation_energy_eV_per_atom": -0.422, "structure_is_from": "the Materials Project"}, {"formula": "CoGe", "space_group": "Pnma", "share_of_atoms": 0.167, "formation_energy_eV_per_atom": -0.104, "structure_is_by_analogy": true}], "energy_above_that_mixture_meV_per_atom": -95}, "structure": {"cell": {"a": 5.469}, "sites": [["V", "4a", 0, 0, 0], ["Co", "4c", 0.25, 0.25, 0.25], ["Ge", "4b", 0.5, 0.5, 0.5]], "relaxed_in": "r²SCAN", "before_relaxation": {"source": "a calculated one from the Open Quantum Materials Database", "space_group": "F-43m", "cell": {"a": 5.503}, "sites": [["V", "4a", 0, 0, 0], ["Co", "4c", 0.25, 0.25, 0.25], ["Ge", "4b", 0.5, 0.5, 0.5]]}}, "notes_on_the_results": {"notes": ["Another structure of this formula, one from the Materials Project in space group Pnma, lies 102 meV per atom above the crystal.", "The relaxed crystal is itself among the listed phases, one from Alexandria.", "No moments survive from a start with parallel spins.", "The band gap is indirect, from L to X. The least direct gap lies at X."]}, "run_times": {"relaxation_and_ground_state": ["The learned potential PET-OMat, first guess at the structure, which DFT may not use (3 atoms): 9 s on 4 vCPUs (AMD EPYC).", "r²SCAN single point, 2 runs (3 atoms): 7 s (1,024 k-points) and 8 s (6×6×6 k-mesh, spin-polarised) on 4 vCPUs (AMD EPYC).", "r²SCAN relaxation (3 atoms, 432 k-points, 4 steps): 6 s on 4 vCPUs (AMD EPYC).", "r²SCAN single point with band energies, 3 runs (3 atoms, 8×8×8 k-mesh): from 6 s (bands at 13 k-points) to 8 s (bands at 108 k-points) on 4 vCPUs (AMD EPYC), summing to 20 s.", "Together these used 3.3 vCPU-minutes."]}}